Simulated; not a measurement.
{"formula": "Ce3Ag4Sn4", "space_group": "Immm", "property": "a calculation that gave no result", "of": {"calculation": "small strains"}, "method": {"name": "small strains, for the crystal as relaxed in r²SCAN", "program": "The DFT code for the ground state"}, "notes": ["The remaining notes are on the crystal's structure and ground state.", "r²SCAN leaves the 4f electron of trivalent Ce at the Fermi level, which can make an insulator a metal. A partly filled 4f shell has several states in r²SCAN, and a calculation can end in one that is up to 0.1 eV per atom above the lowest.", "r²SCAN can give a metal moments that are too large, or that the real one lacks, and can choose the wrong order."], "structure": {"cell": {"a": 4.717, "b": 7.391, "c": 15.652}, "sites": [["Ce", "2a", 0, 0, 0], ["Ce", "4j", 0.5, 0, 0.3689], ["Ag", "8l", 0, 0.3073, 0.3311], ["Sn", "4h", 0, 0.193, 0.5], ["Sn", "4i", 0, 0, 0.2161]], "relaxed_in": "r²SCAN", "starting_structure": "a calculated one from the Materials Project"}, "ground_state": {"method": "r²SCAN", "program": "dft", "energy_above_hull_meV_per_atom": 0, "magnetic_order": "antiferromagnetic"}, "notes_on_the_results": {"notes": ["A strained cell's electrons did not reach self-consistency."]}, "run_times": {"this_calculation": ["r²SCAN relaxation in a fixed cell for the elastic constants, with its SCF unconverged, 6 runs (22 atoms, 180 k-points, spin-polarised): 10 to 35 min each on 16 vCPUs (AMD EPYC), summing to 1.8 h.", "r²SCAN relaxation in a fixed cell for the elastic constants, 4 runs (22 atoms, 180 k-points, spin-polarised): from 9.7 min (4 steps) to 24 min (6 steps) on 16 vCPUs (AMD EPYC), summing to 65 min.", "Together these used 46 vCPU-hours."]}}